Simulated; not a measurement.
{"material": "amorphous Ga₀.₆Ta₀.₄O₁.₁₆N₀.₅ on GaN", "family": "amorphous insulators on GaN and silicon carbide", "design": {"channel": "GaN", "host": "Ga", "guest": "Ta", "share": 0.4, "nitrogen": 0.3}, "what": "one periodic stack of amorphous Ga₀.₆Ta₀.₄O₁.₁₆N₀.₅ and GaN(0001), with two interfaces", "formula": "Ga147Ta18H18N145O57", "method": "Quenched from the melt with the learned potential PET-MAD, and partly relaxed in r²SCAN with the channel's inner planes held. The barriers use this stack's line-up, HSE06 edges for the channel, and dielectric-dependent PBE0 edges for the vibrating glass. The channel is two mirrored halves, whose backs are capped with hydrogen and face each other across a gap.", "check_against_measurements": {"summary": "Barriers for holes were compared with 18 photoemission values from three groups, mostly of simple oxides on GaN. A change of insulator within one group's values was 0.63 eV off, against 1.03 eV for predicting no change, but among the metal oxides alone it was hardly better than predicting no change. Barriers for electrons failed the same check (1.6 eV off, no better than no change), and oxynitrides, the interface's own dipole and the other properties are unchecked.", "properties": {"barrier for holes": {"bar": "missed, with an error in a change of 0.63 eV, where 0.5 was allowed and predicting no change gives 1.03", "least_change_taken_as_resolved": "0.65 eV"}}, "failed": {"barrier for electrons": "an error in a change of 1.63 eV, against a bar of 0.50 and 1.60 for predicting no change"}}, "known_limit": "Against 12 measured cases on GaN and SiC, ten of this method's conduction edges were within about 0.8 eV, as often high as low. MgO's was about 3 eV too low, and that of an oxide of Al and Ti 1.5 eV too high. So a change in the barrier for electrons between insulators was no better than predicting none.", "caveats": ["By our own rule, a cell is partly crystallised if its cations' strongest Bragg peak is over half a perfect crystal's. Glassy ones have 0.15 to 0.4 of it, and some lie between.", "The hybrid's gaps of these glasses can miss those of real films by about 2 eV either way. Silica's is 9.9 eV against a measured 8.9 (Afanas'ev and Stesmans, 2000), and MgO's barriers on GaN are 2.3 eV for holes and 0.1 for electrons, against a measured 1.2 and 2.8 (Supardan and colleagues, 2019)."], "against_photoemission": "This very pair wasn't compared. In the check's Ga₂O₃ on GaN, the insulator's conduction edge over the channel's valence edge is 0.38 eV below one group's measured value, and the barrier for holes is within 0.1 eV of one group's measured value. Nitrogen moves the valence edge, and this design may miss by another amount.", "quench_ps": 14.1, "partly_crystallised": false, "strongest_bragg_peak_of_the_cations": 0.375, "barriers_ev": {"electrons": 1.116, "holes": 0.16}, "r2scan_gap_at_one_k_point_ev": 1.017, "largest_force_left_ev_angstrom": 0.048, "structure_from_learned_potential": {"lattice_angstrom": [[9.567, 5.524, 0.0], [-9.567, 5.524, 0.0], [0.0, 0.0, 49.402]], "sites_fractional": [["Ga", 0.0013, 0.5023, 0.5681], ["Ga", 0.168, 0.8442, 0.5709], ["Ga", 0.9998, 0.0044, 0.5684], ["Ga", 0.1667, 0.337, 0.566], ["Ga", 0.335, 0.6707, 0.5669], ["Ga", 0.3327, 0.1697, 0.5665], ["Ga", 0.5058, 0.5031, 0.5664], ["Ga", 0.6685, 0.8376, 0.565], ["Ga", 0.5003, 0.001, 0.5671], ["Ga", 0.6714, 0.3352, 0.5697], ["Ga", 0.8345, 0.6707, 0.5689], ["Ga", 0.8361, 0.1693, 0.5691], ["N", 0.1679, 0.6748, 0.5568], ["N", 0.3333, 0.0031, 0.5551], ["N", 0.1667, 0.17, 0.554], ["N", 0.3371, 0.5047, 0.5541], ["N", 0.4995, 0.8353, 0.5538], ["N", 0.5045, 0.334, 0.5552], ["N", 0.6703, 0.6705, 0.554], ["N", 0.8344, 0.0047, 0.5541], ["N", 0.6677, 0.1683, 0.5557], ["N", 0.835, 0.503, 0.5555], ["N", 0.0016, 0.8355, 0.5558], ["N", 0.9997, 0.3355, 0.5544], ["Ga", 0.1664, 0.6682, 0.5162], ["Ga", 0.3326, 0.9997, 0.5155], ["Ga", 0.1662, 0.1667, 0.515], ["Ga", 0.334, 0.5007, 0.515], ["Ga", 0.4997, 0.8335, 0.5147], ["Ga", 0.5012, 0.3331, 0.5155], ["Ga", 0.6677, 0.667, 0.5149], ["Ga", 0.8343, 0.0014, 0.5152], ["Ga", 0.6673, 0.1673, 0.5159], ["Ga", 0.8333, 0.5003, 0.5159], ["Ga", 0.0004, 0.8334, 0.5161], ["Ga", 0.9994, 0.3332, 0.5153], ["N", 0.0, 0.5, 0.5024], ["N", 0.1667, 0.8333, 0.5024], ["N", 0.0, 0.0, 0.5024], ["N", 0.1667, 0.3333, 0.5024], ["N", 0.3333, 0.6667, 0.5024], ["N", 0.3333, 0.1667, 0.5024], ["N", 0.5, 0.5, 0.5024], ["N", 0.6667, 0.8333, 0.5024], ["N", 0.5, 0.0, 0.5024], ["N", 0.6667, 0.3333, 0.5024], ["N", 0.8333, 0.6667, 0.5024], ["N", 0.8333, 0.1667, 0.5024], ["Ga", 0.0, 0.5, 0.4628], ["Ga", 0.1667, 0.8333, 0.4628], ["Ga", 0.0, 0.0, 0.4628], ["Ga", 0.1667, 0.3333, 0.4628], ["Ga", 0.3333, 0.6667, 0.4628], ["Ga", 0.3333, 0.1667, 0.4628], ["Ga", 0.5, 0.5, 0.4628], ["Ga", 0.6667, 0.8333, 0.4628], ["Ga", 0.5, 0.0, 0.4628], ["Ga", 0.6667, 0.3333, 0.4628], ["Ga", 0.8333, 0.6667, 0.4628], ["Ga", 0.8333, 0.1667, 0.4628], ["N", 0.1667, 0.6667, 0.4498], ["N", 0.3333, 1.0, 0.4498], ["N", 0.1667, 0.1667, 0.4498], ["N", 0.3333, 0.5, 0.4498], ["N", 0.5, 0.8333, 0.4498], ["N", 0.5, 0.3333, 0.4498], ["N", 0.6667, 0.6667, 0.4498], ["N", 0.8333, 1.0, 0.4498], ["N", 0.6667, 0.1667, 0.4498], ["N", 0.8333, 0.5, 0.4498], ["N", 0.0, 0.8333, 0.4498], ["N", 1.0, 0.3333, 0.4498], ["Ga", 0.1667, 0.6667, 0.4102], ["Ga", 0.3333, 1.0, 0.4102], ["Ga", 0.1667, 0.1667, 0.4102], ["Ga", 0.3333, 0.5, 0.4102], ["Ga", 0.5, 0.8333, 0.4102], ["Ga", 0.5, 0.3333, 0.4102], ["Ga", 0.6667, 0.6667, 0.4102], ["Ga", 0.8333, 1.0, 0.4102], ["Ga", 0.6667, 0.1667, 0.4102], ["Ga", 0.8333, 0.5, 0.4102], ["Ga", 0.0, 0.8333, 0.4102], ["Ga", 1.0, 0.3333, 0.4102], ["N", 0.0, 0.5, 0.3973], ["N", 0.1667, 0.8333, 0.3973], ["N", 0.0, 0.0, 0.3973], ["N", 0.1667, 0.3333, 0.3973], ["N", 0.3333, 0.6667, 0.3973], ["N", 0.3333, 0.1667, 0.3973], ["N", 0.5, 0.5, 0.3973], ["N", 0.6667, 0.8333, 0.3973], ["N", 0.5, 0.0, 0.3973], ["N", 0.6667, 0.3333, 0.3973], ["N", 0.8333, 0.6667, 0.3973], ["N", 0.8333, 0.1667, 0.3973], ["Ga", 0.0, 0.5, 0.3577], ["Ga", 0.1667, 0.8333, 0.3577], ["Ga", 0.0, 0.0, 0.3577], ["Ga", 0.1667, 0.3333, 0.3577], ["Ga", 0.3333, 0.6667, 0.3577], ["Ga", 0.3333, 0.1667, 0.3577], ["Ga", 0.5, 0.5, 0.3577], ["Ga", 0.6667, 0.8333, 0.3577], ["Ga", 0.5, 0.0, 0.3577], ["Ga", 0.6667, 0.3333, 0.3577], ["Ga", 0.8333, 0.6667, 0.3577], ["Ga", 0.8333, 0.1667, 0.3577], ["N", 0.1667, 0.6667, 0.3447], ["N", 0.3333, 1.0, 0.3447], ["N", 0.1667, 0.1667, 0.3447], ["N", 0.3333, 0.5, 0.3447], ["N", 0.5, 0.8333, 0.3447], ["N", 0.5, 0.3333, 0.3447], ["N", 0.6667, 0.6667, 0.3447], ["N", 0.8333, 1.0, 0.3447], ["N", 0.6667, 0.1667, 0.3447], ["N", 0.8333, 0.5, 0.3447], ["N", 0.0, 0.8333, 0.3447], ["N", 1.0, 0.3333, 0.3447], ["H", 0.3333, 1.0, 0.3241], ["H", 0.1667, 0.1667, 0.3241], ["H", 0.3333, 0.5, 0.3241], ["H", 0.5, 0.8333, 0.3241], ["H", 0.6667, 0.6667, 0.3241], ["H", 0.6667, 0.1667, 0.3241], ["H", 0.8333, 0.5, 0.3241], ["H", 0.0, 0.8333, 0.3241], ["H", 1.0, 0.3333, 0.3241], ["Ga", 0.003, 0.5012, 0.0002], ["Ga", 0.1667, 0.8343, 0.0011], ["Ga", 0.0026, 0.0066, 0.0017], ["Ga", 0.1705, 0.3376, 0.0006], ["Ga", 0.3327, 0.6699, 0.9992], ["Ga", 0.3327, 0.167, 0.9988], ["Ga", 0.5083, 0.5096, 0.9984], ["Ga", 0.67, 0.8389, 0.0049], ["Ga", 0.4977, 0.9979, 0.9957], ["Ga", 0.6662, 0.3343, 0.0057], ["Ga", 0.8377, 0.6764, 0.9999], ["Ga", 0.8352, 0.1668, 0.0008], ["N", 0.167, 0.6674, 0.0136], ["N", 0.3356, 0.0013, 0.0126], ["N", 0.1712, 0.1726, 0.0135], ["N", 0.339, 0.5054, 0.0114], ["N", 0.4983, 0.8357, 0.0128], ["N", 0.5007, 0.3387, 0.012], ["N", 0.6704, 0.6696, 0.0143], ["N", 0.8372, 0.0051, 0.0152], ["N", 0.6651, 0.1656, 0.0117], ["N", 0.8349, 0.5041, 0.0116], ["N", 0.0031, 0.8387, 0.0138], ["N", 0.0014, 0.3361, 0.0132], ["Ga", 0.1673, 0.6672, 0.0527], ["Ga", 0.3342, 0.0003, 0.0519], ["Ga", 0.1676, 0.1674, 0.0527], ["Ga", 0.3345, 0.5013, 0.0519], ["Ga", 0.4984, 0.8339, 0.0524], ["Ga", 0.4979, 0.3339, 0.0526], ["Ga", 0.667, 0.6661, 0.0532], ["Ga", 0.8348, 0.001, 0.0538], ["Ga", 0.6657, 0.1639, 0.0526], ["Ga", 0.8353, 0.5022, 0.0528], ["Ga", 0.0008, 0.8343, 0.0529], ["Ga", 0.0005, 0.3337, 0.0526], ["N", 0.0, 0.5, 0.0655], ["N", 0.1667, 0.8333, 0.0655], ["N", 0.0, 0.0, 0.0655], ["N", 0.1667, 0.3333, 0.0655], ["N", 0.3333, 0.6667, 0.0655], ["N", 0.3333, 0.1667, 0.0655], ["N", 0.5, 0.5, 0.0655], ["N", 0.6667, 0.8333, 0.0655], ["N", 0.5, 0.0, 0.0655], ["N", 0.6667, 0.3333, 0.0655], ["N", 0.8333, 0.6667, 0.0655], ["N", 0.8333, 0.1667, 0.0655], ["Ga", 0.0, 0.5, 0.1051], ["Ga", 0.1667, 0.8333, 0.1051], ["Ga", 0.0, 0.0, 0.1051], ["Ga", 0.1667, 0.3333, 0.1051], ["Ga", 0.3333, 0.6667, 0.1051], ["Ga", 0.3333, 0.1667, 0.1051], ["Ga", 0.5, 0.5, 0.1051], ["Ga", 0.6667, 0.8333, 0.1051], ["Ga", 0.5, 0.0, 0.1051], ["Ga", 0.6667, 0.3333, 0.1051], ["Ga", 0.8333, 0.6667, 0.1051], ["Ga", 0.8333, 0.1667, 0.1051], ["N", 0.1667, 0.6667, 0.1181], ["N", 0.3333, 1.0, 0.1181], ["N", 0.1667, 0.1667, 0.1181], ["N", 0.3333, 0.5, 0.1181], ["N", 0.5, 0.8333, 0.1181], ["N", 0.5, 0.3333, 0.1181], ["N", 0.6667, 0.6667, 0.1181], ["N", 0.8333, 1.0, 0.1181], ["N", 0.6667, 0.1667, 0.1181], ["N", 0.8333, 0.5, 0.1181], ["N", 0.0, 0.8333, 0.1181], ["N", 1.0, 0.3333, 0.1181], ["Ga", 0.1667, 0.6667, 0.1577], ["Ga", 0.3333, 1.0, 0.1577], ["Ga", 0.1667, 0.1667, 0.1577], ["Ga", 0.3333, 0.5, 0.1577], ["Ga", 0.5, 0.8333, 0.1577], ["Ga", 0.5, 0.3333, 0.1577], ["Ga", 0.6667, 0.6667, 0.1577], ["Ga", 0.8333, 1.0, 0.1577], ["Ga", 0.6667, 0.1667, 0.1577], ["Ga", 0.8333, 0.5, 0.1577], ["Ga", 0.0, 0.8333, 0.1577], ["Ga", 1.0, 0.3333, 0.1577], ["N", 0.0, 0.5, 0.1707], ["N", 0.1667, 0.8333, 0.1707], ["N", 0.0, 0.0, 0.1707], ["N", 0.1667, 0.3333, 0.1707], ["N", 0.3333, 0.6667, 0.1707], ["N", 0.3333, 0.1667, 0.1707], ["N", 0.5, 0.5, 0.1707], ["N", 0.6667, 0.8333, 0.1707], ["N", 0.5, 0.0, 0.1707], ["N", 0.6667, 0.3333, 0.1707], ["N", 0.8333, 0.6667, 0.1707], ["N", 0.8333, 0.1667, 0.1707], ["Ga", 0.0, 0.5, 0.2103], ["Ga", 0.1667, 0.8333, 0.2103], ["Ga", 0.0, 0.0, 0.2103], ["Ga", 0.1667, 0.3333, 0.2103], ["Ga", 0.3333, 0.6667, 0.2103], ["Ga", 0.3333, 0.1667, 0.2103], ["Ga", 0.5, 0.5, 0.2103], ["Ga", 0.6667, 0.8333, 0.2103], ["Ga", 0.5, 0.0, 0.2103], ["Ga", 0.6667, 0.3333, 0.2103], ["Ga", 0.8333, 0.6667, 0.2103], ["Ga", 0.8333, 0.1667, 0.2103], ["N", 0.1667, 0.6667, 0.2232], ["N", 0.3333, 1.0, 0.2232], ["N", 0.1667, 0.1667, 0.2232], ["N", 0.3333, 0.5, 0.2232], ["N", 0.5, 0.8333, 0.2232], ["N", 0.5, 0.3333, 0.2232], ["N", 0.6667, 0.6667, 0.2232], ["N", 0.8333, 1.0, 0.2232], ["N", 0.6667, 0.1667, 0.2232], ["N", 0.8333, 0.5, 0.2232], ["N", 0.0, 0.8333, 0.2232], ["N", 1.0, 0.3333, 0.2232], ["H", 0.3333, 1.0, 0.2439], ["H", 0.1667, 0.1667, 0.2439], ["H", 0.3333, 0.5, 0.2439], ["H", 0.5, 0.8333, 0.2439], ["H", 0.6667, 0.6667, 0.2439], ["H", 0.6667, 0.1667, 0.2439], ["H", 0.8333, 0.5, 0.2439], ["H", 0.0, 0.8333, 0.2439], ["H", 1.0, 0.3333, 0.2439], ["O", 0.9513, 0.5465, 0.8471], ["Ga", 0.1969, 0.9987, 0.8419], ["Ta", 0.8456, 0.3142, 0.6283], ["O", 0.4683, 0.9724, 0.6038], ["Ga", 0.2294, 0.1225, 0.8994], ["O", 0.3377, 0.1594, 0.9625], ["O", 0.9546, 0.8837, 0.7111], ["N", 0.8998, 0.449, 0.7766], ["N", 0.726, 0.9823, 0.7019], ["O", 0.4177, 0.7583, 0.7031], ["N", 0.0626, 0.1147, 0.9133], ["O", 0.7833, 0.9422, 0.6555], ["O", 0.6818, 0.8523, 0.9678], ["Ga", 0.8724, 0.6009, 0.765], ["Ga", 0.2075, 0.2678, 0.6838], ["N", 0.7735, 0.5789, 0.7315], ["Ga", 0.1313, 0.0222, 0.6261], ["O", 0.9504, 0.2848, 0.9166], ["Ta", 0.5162, 0.1712, 0.8632], ["Ta", 0.0597, 0.7917, 0.7191], ["N", 0.3852, 0.1278, 0.8347], ["Ta", 0.0214, 0.6849, 0.873], ["N", 0.0482, 0.7589, 0.758], ["O", 0.1994, 0.6394, 0.8666], ["N", 0.5161, 0.5069, 0.6051], ["N", 0.8333, 0.3228, 0.7161], ["O", 0.3111, 0.677, 0.9611], ["Ga", 0.0175, 0.8785, 0.9458], ["O", 0.2511, 0.902, 0.7153], ["N", 0.0275, 0.1841, 0.6966], ["Ga", 0.9972, 0.2789, 0.7262], ["Ga", 0.3298, 0.8161, 0.8777], ["Ga", 0.4251, 0.9224, 0.7154], ["O", 0.8495, 0.7205, 0.9634], ["O", 0.8119, 0.6497, 0.6061], ["Ta", 0.3457, 0.8876, 0.6317], ["N", 0.8332, 0.1638, 0.6079], ["N", 0.8776, 0.1564, 0.7535], ["N", 0.0229, 0.3198, 0.8549], ["Ga", 0.1545, 0.9042, 0.78], ["Ga", 0.5002, 0.0637, 0.7706], ["O", 0.5604, 0.7553, 0.9219], ["Ga", 0.7399, 0.9789, 0.7423], ["N", 0.1468, 0.8198, 0.9619], ["O", 0.0408, 0.9658, 0.6609], ["O", 0.1602, 0.331, 0.963], ["Ga", 0.8026, 0.2737, 0.7578], ["Ta", 0.8015, 0.477, 0.7026], ["Ga", 0.1796, 0.5213, 0.6257], ["N", 0.8194, 0.0277, 0.878], ["N", 0.9849, 0.0003, 0.6055], ["O", 0.7455, 0.2137, 0.6589], ["O", 0.4877, 0.8718, 0.6542], ["Ta", 0.3405, 0.3515, 0.6222], ["N", 0.5014, 0.3794, 0.6524], ["O", 0.1871, 0.8551, 0.863], ["O", 0.0251, 0.4242, 0.6517], ["Ta", 0.0111, 0.1958, 0.944], ["Ta", 0.1451, 0.6692, 0.9421], ["O", 0.1938, 0.6991, 0.6445], ["O", 0.2192, 0.2124, 0.649], ["Ga", 0.3286, 0.006, 0.9476], ["N", 0.4541, 0.5667, 0.7474], ["N", 0.6546, 0.2185, 0.782], ["O", 0.4772, 0.9848, 0.8706], ["O", 0.346, 0.6767, 0.6056], ["Ta", 0.6954, 0.4976, 0.6281], ["O", 0.0124, 0.0244, 0.9641], ["Ga", 0.3385, 0.5826, 0.7215], ["Ta", 0.9368, 0.9611, 0.8886], ["Ta", 0.873, 0.2201, 0.882], ["Ga", 0.5109, 0.6737, 0.6163], ["O", 0.0098, 0.4818, 0.6051], ["O", 0.312, 0.7792, 0.9148], ["O", 0.3155, 0.1908, 0.6977], ["O", 0.2402, 0.2365, 0.7695], ["O", 0.5255, 0.0871, 0.6957], ["O", 0.8588, 0.8348, 0.9208], ["Ta", 0.9283, 0.9932, 0.6847], ["Ta", 0.5961, 0.8271, 0.6777], ["O", 0.7153, 0.235, 0.8789], ["Ta", 0.4546, 0.2065, 0.6764], ["O", 0.8531, 0.1522, 0.9646], ["O", 0.1959, 0.3716, 0.6031], ["O", 0.3249, 0.4978, 0.6441], ["O", 0.6517, 0.3311, 0.8391], ["Ga", 0.6423, 0.6507, 0.7363], ["N", 0.7031, 0.3513, 0.609], ["N", 0.1167, 0.0736, 0.8653], ["O", 0.5851, 0.6867, 0.6502], ["O", 0.6019, 0.6725, 0.6976], ["O", 0.6077, 0.3473, 0.6966], ["O", 0.1917, 0.9666, 0.9201], ["O", 0.3612, 0.0401, 0.6517], ["O", 0.1124, 0.9771, 0.8089], ["Ga", 0.0986, 0.5026, 0.8399], ["O", 0.922, 0.7806, 0.8726], ["O", 0.0213, 0.5176, 0.9627], ["O", 0.6587, 0.8401, 0.6026], ["N", 0.4812, 0.9845, 0.9574], ["O", 0.7674, 0.5763, 0.7955], ["O", 0.4169, 0.2052, 0.8907], ["O", 0.5355, 0.9615, 0.7462], ["Ga", 0.8237, 0.9902, 0.6183], ["O", 0.1906, 0.8916, 0.6096], ["Ta", 0.3308, 0.2014, 0.7996], ["Ga", 0.4641, 0.8289, 0.9392], ["Ga", 0.084, 0.4902, 0.7752], ["Ta", 0.6821, 0.7262, 0.9444], ["O", 0.7336, 0.8219, 0.7515], ["Ga", 0.3037, 0.4086, 0.759], ["Ta", 0.696, 0.3854, 0.8033], ["O", 0.0264, 0.6381, 0.9101], ["O", 0.5104, 0.351, 0.7947], ["O", 0.561, 0.5573, 0.9621], ["O", 0.325, 0.4497, 0.695], ["O", 0.2502, 0.2828, 0.8229], ["O", 0.1761, 0.5371, 0.8066], ["Ga", 0.0218, 0.5911, 0.6615], ["Ga", 0.1193, 0.2276, 0.8479], ["N", 0.0141, 0.6292, 0.6988], ["Ga", 0.7234, 0.1568, 0.6942], ["Ga", 0.4785, 0.5221, 0.6715], ["N", 0.3333, 0.0452, 0.7772], ["N", 0.1592, 0.4486, 0.7432], ["O", 0.3091, 0.1828, 0.6039], ["N", 0.8189, 0.5199, 0.6591]]}, "structure_after_r2scan": {"lattice_angstrom": [[9.567, 5.524, 0.0], [-9.567, 5.524, 0.0], [0.0, 0.0, 49.402]], "sites_fractional": [["Ga", 0.9994, 0.4989, 0.5685], ["Ga", 0.1666, 0.8414, 0.5709], ["Ga", 0.9982, 0.0016, 0.5689], ["Ga", 0.1656, 0.334, 0.5661], ["Ga", 0.334, 0.6679, 0.5672], ["Ga", 0.3321, 0.1677, 0.566], ["Ga", 0.504, 0.4995, 0.5666], ["Ga", 0.6671, 0.8346, 0.5652], ["Ga", 0.4986, 0.998, 0.5671], ["Ga", 0.6701, 0.3325, 0.5695], ["Ga", 0.8327, 0.6671, 0.569], ["Ga", 0.8345, 0.1664, 0.5693], ["N", 0.1667, 0.6718, 0.557], ["N", 0.332, 0.0004, 0.5551], ["N", 0.1651, 0.1671, 0.554], ["N", 0.3357, 0.5023, 0.5542], ["N", 0.4985, 0.8327, 0.5539], ["N", 0.504, 0.3319, 0.5548], ["N", 0.669, 0.6677, 0.5541], ["N", 0.833, 0.002, 0.5543], ["N", 0.6664, 0.1655, 0.5557], ["N", 0.8342, 0.5006, 0.5555], ["N", 0.0002, 0.833, 0.556], ["N", 0.9986, 0.3329, 0.5545], ["Ga", 0.1662, 0.6679, 0.5164], ["Ga", 0.3325, 0.9993, 0.5156], ["Ga", 0.1658, 0.1664, 0.5151], ["Ga", 0.3339, 0.5005, 0.5151], ["Ga", 0.4997, 0.8332, 0.5149], ["Ga", 0.5012, 0.3331, 0.5154], ["Ga", 0.6676, 0.6667, 0.5151], ["Ga", 0.8341, 0.0012, 0.5153], ["Ga", 0.6671, 0.167, 0.516], ["Ga", 0.8333, 0.5002, 0.516], ["Ga", 0.0001, 0.8331, 0.5163], ["Ga", 0.9993, 0.3329, 0.5154], ["N", 0.0, 0.5, 0.5024], ["N", 0.1667, 0.8333, 0.5024], ["N", 0.0, 0.0, 0.5024], ["N", 0.1667, 0.3333, 0.5024], ["N", 0.3333, 0.6667, 0.5024], ["N", 0.3333, 0.1667, 0.5024], ["N", 0.5, 0.5, 0.5024], ["N", 0.6667, 0.8333, 0.5024], ["N", 0.5, 0.0, 0.5024], ["N", 0.6667, 0.3333, 0.5024], ["N", 0.8333, 0.6667, 0.5024], ["N", 0.8333, 0.1667, 0.5024], ["Ga", 0.0, 0.5, 0.4628], ["Ga", 0.1667, 0.8333, 0.4628], ["Ga", 0.0, 0.0, 0.4628], ["Ga", 0.1667, 0.3333, 0.4628], ["Ga", 0.3333, 0.6667, 0.4628], ["Ga", 0.3333, 0.1667, 0.4628], ["Ga", 0.5, 0.5, 0.4628], ["Ga", 0.6667, 0.8333, 0.4628], ["Ga", 0.5, 0.0, 0.4628], ["Ga", 0.6667, 0.3333, 0.4628], ["Ga", 0.8333, 0.6667, 0.4628], ["Ga", 0.8333, 0.1667, 0.4628], ["N", 0.1667, 0.6667, 0.4498], ["N", 0.3333, 1.0, 0.4498], ["N", 0.1667, 0.1667, 0.4498], ["N", 0.3333, 0.5, 0.4498], ["N", 0.5, 0.8333, 0.4498], ["N", 0.5, 0.3333, 0.4498], ["N", 0.6667, 0.6667, 0.4498], ["N", 0.8333, 1.0, 0.4498], ["N", 0.6667, 0.1667, 0.4498], ["N", 0.8333, 0.5, 0.4498], ["N", 0.0, 0.8333, 0.4498], ["N", 1.0, 0.3333, 0.4498], ["Ga", 0.1667, 0.6667, 0.4102], ["Ga", 0.3333, 1.0, 0.4102], ["Ga", 0.1667, 0.1667, 0.4102], ["Ga", 0.3333, 0.5, 0.4102], ["Ga", 0.5, 0.8333, 0.4102], ["Ga", 0.5, 0.3333, 0.4102], ["Ga", 0.6667, 0.6667, 0.4102], ["Ga", 0.8333, 1.0, 0.4102], ["Ga", 0.6667, 0.1667, 0.4102], ["Ga", 0.8333, 0.5, 0.4102], ["Ga", 0.0, 0.8333, 0.4102], ["Ga", 1.0, 0.3333, 0.4102], ["N", 0.0, 0.5, 0.3973], ["N", 0.1667, 0.8333, 0.3973], ["N", 0.0, 0.0, 0.3973], ["N", 0.1667, 0.3333, 0.3973], ["N", 0.3333, 0.6667, 0.3973], ["N", 0.3333, 0.1667, 0.3973], ["N", 0.5, 0.5, 0.3973], ["N", 0.6667, 0.8333, 0.3973], ["N", 0.5, 0.0, 0.3973], ["N", 0.6667, 0.3333, 0.3973], ["N", 0.8333, 0.6667, 0.3973], ["N", 0.8333, 0.1667, 0.3973], ["Ga", 0.0, 0.5, 0.3577], ["Ga", 0.1667, 0.8333, 0.3577], ["Ga", 0.0, 0.0, 0.3577], ["Ga", 0.1667, 0.3333, 0.3577], ["Ga", 0.3333, 0.6667, 0.3577], ["Ga", 0.3333, 0.1667, 0.3577], ["Ga", 0.5, 0.5, 0.3577], ["Ga", 0.6667, 0.8333, 0.3577], ["Ga", 0.5, 0.0, 0.3577], ["Ga", 0.6667, 0.3333, 0.3577], ["Ga", 0.8333, 0.6667, 0.3577], ["Ga", 0.8333, 0.1667, 0.3577], ["N", 0.1667, 0.6667, 0.3447], ["N", 0.3333, 1.0, 0.3447], ["N", 0.1667, 0.1667, 0.3447], ["N", 0.3333, 0.5, 0.3447], ["N", 0.5, 0.8333, 0.3447], ["N", 0.5, 0.3333, 0.3447], ["N", 0.6667, 0.6667, 0.3447], ["N", 0.8333, 1.0, 0.3447], ["N", 0.6667, 0.1667, 0.3447], ["N", 0.8333, 0.5, 0.3447], ["N", 0.0, 0.8333, 0.3447], ["N", 1.0, 0.3333, 0.3447], ["H", 0.3333, 1.0, 0.3241], ["H", 0.1667, 0.1667, 0.3241], ["H", 0.3333, 0.5, 0.3241], ["H", 0.5, 0.8333, 0.3241], ["H", 0.6667, 0.6667, 0.3241], ["H", 0.6667, 0.1667, 0.3241], ["H", 0.8333, 0.5, 0.3241], ["H", 0.0, 0.8333, 0.3241], ["H", 1.0, 0.3333, 0.3241], ["Ga", 0.0008, 0.4971, 0.0004], ["Ga", 0.1634, 0.8294, 0.0009], ["Ga", 0.0003, 0.0021, 0.0013], ["Ga", 0.1675, 0.3329, 0.9997], ["Ga", 0.33, 0.6657, 0.9992], ["Ga", 0.3303, 0.1621, 0.9984], ["Ga", 0.5053, 0.5048, 0.9986], ["Ga", 0.6681, 0.835, 0.0045], ["Ga", 0.4944, 0.9928, 0.995], ["Ga", 0.6645, 0.3312, 0.0054], ["Ga", 0.8346, 0.672, 0.0001], ["Ga", 0.8336, 0.1628, 0.0005], ["N", 0.165, 0.6636, 0.0138], ["N", 0.3334, 0.997, 0.0125], ["N", 0.1691, 0.1688, 0.0133], ["N", 0.3356, 0.5007, 0.0114], ["N", 0.4966, 0.832, 0.0127], ["N", 0.4984, 0.3342, 0.012], ["N", 0.6677, 0.6659, 0.0145], ["N", 0.8352, 0.0009, 0.0151], ["N", 0.6633, 0.1622, 0.0114], ["N", 0.8332, 0.5008, 0.012], ["N", 0.0006, 0.835, 0.0139], ["N", 0.9998, 0.3319, 0.0132], ["Ga", 0.1671, 0.6669, 0.0527], ["Ga", 0.3339, 0.9996, 0.0517], ["Ga", 0.1673, 0.1671, 0.0524], ["Ga", 0.3337, 0.5004, 0.0517], ["Ga", 0.4981, 0.8335, 0.0522], ["Ga", 0.4976, 0.3334, 0.0525], ["Ga", 0.6667, 0.666, 0.0532], ["Ga", 0.8345, 0.0005, 0.0536], ["Ga", 0.6654, 0.1634, 0.0523], ["Ga", 0.8349, 0.5018, 0.0528], ["Ga", 0.0005, 0.8341, 0.0529], ["Ga", 0.0005, 0.3331, 0.0525], ["N", 0.0, 0.5, 0.0655], ["N", 0.1667, 0.8333, 0.0655], ["N", 0.0, 0.0, 0.0655], ["N", 0.1667, 0.3333, 0.0655], ["N", 0.3333, 0.6667, 0.0655], ["N", 0.3333, 0.1667, 0.0655], ["N", 0.5, 0.5, 0.0655], ["N", 0.6667, 0.8333, 0.0655], ["N", 0.5, 0.0, 0.0655], ["N", 0.6667, 0.3333, 0.0655], ["N", 0.8333, 0.6667, 0.0655], ["N", 0.8333, 0.1667, 0.0655], ["Ga", 0.0, 0.5, 0.1051], ["Ga", 0.1667, 0.8333, 0.1051], ["Ga", 0.0, 0.0, 0.1051], ["Ga", 0.1667, 0.3333, 0.1051], ["Ga", 0.3333, 0.6667, 0.1051], ["Ga", 0.3333, 0.1667, 0.1051], ["Ga", 0.5, 0.5, 0.1051], ["Ga", 0.6667, 0.8333, 0.1051], ["Ga", 0.5, 0.0, 0.1051], ["Ga", 0.6667, 0.3333, 0.1051], ["Ga", 0.8333, 0.6667, 0.1051], ["Ga", 0.8333, 0.1667, 0.1051], ["N", 0.1667, 0.6667, 0.1181], ["N", 0.3333, 1.0, 0.1181], ["N", 0.1667, 0.1667, 0.1181], ["N", 0.3333, 0.5, 0.1181], ["N", 0.5, 0.8333, 0.1181], ["N", 0.5, 0.3333, 0.1181], ["N", 0.6667, 0.6667, 0.1181], ["N", 0.8333, 1.0, 0.1181], ["N", 0.6667, 0.1667, 0.1181], ["N", 0.8333, 0.5, 0.1181], ["N", 0.0, 0.8333, 0.1181], ["N", 1.0, 0.3333, 0.1181], ["Ga", 0.1667, 0.6667, 0.1577], ["Ga", 0.3333, 1.0, 0.1577], ["Ga", 0.1667, 0.1667, 0.1577], ["Ga", 0.3333, 0.5, 0.1577], ["Ga", 0.5, 0.8333, 0.1577], ["Ga", 0.5, 0.3333, 0.1577], ["Ga", 0.6667, 0.6667, 0.1577], ["Ga", 0.8333, 1.0, 0.1577], ["Ga", 0.6667, 0.1667, 0.1577], ["Ga", 0.8333, 0.5, 0.1577], ["Ga", 0.0, 0.8333, 0.1577], ["Ga", 1.0, 0.3333, 0.1577], ["N", 0.0, 0.5, 0.1707], ["N", 0.1667, 0.8333, 0.1707], ["N", 0.0, 0.0, 0.1707], ["N", 0.1667, 0.3333, 0.1707], ["N", 0.3333, 0.6667, 0.1707], ["N", 0.3333, 0.1667, 0.1707], ["N", 0.5, 0.5, 0.1707], ["N", 0.6667, 0.8333, 0.1707], ["N", 0.5, 0.0, 0.1707], ["N", 0.6667, 0.3333, 0.1707], ["N", 0.8333, 0.6667, 0.1707], ["N", 0.8333, 0.1667, 0.1707], ["Ga", 0.0, 0.5, 0.2103], ["Ga", 0.1667, 0.8333, 0.2103], ["Ga", 0.0, 0.0, 0.2103], ["Ga", 0.1667, 0.3333, 0.2103], ["Ga", 0.3333, 0.6667, 0.2103], ["Ga", 0.3333, 0.1667, 0.2103], ["Ga", 0.5, 0.5, 0.2103], ["Ga", 0.6667, 0.8333, 0.2103], ["Ga", 0.5, 0.0, 0.2103], ["Ga", 0.6667, 0.3333, 0.2103], ["Ga", 0.8333, 0.6667, 0.2103], ["Ga", 0.8333, 0.1667, 0.2103], ["N", 0.1667, 0.6667, 0.2232], ["N", 0.3333, 1.0, 0.2232], ["N", 0.1667, 0.1667, 0.2232], ["N", 0.3333, 0.5, 0.2232], ["N", 0.5, 0.8333, 0.2232], ["N", 0.5, 0.3333, 0.2232], ["N", 0.6667, 0.6667, 0.2232], ["N", 0.8333, 1.0, 0.2232], ["N", 0.6667, 0.1667, 0.2232], ["N", 0.8333, 0.5, 0.2232], ["N", 0.0, 0.8333, 0.2232], ["N", 1.0, 0.3333, 0.2232], ["H", 0.3333, 1.0, 0.2439], ["H", 0.1667, 0.1667, 0.2439], ["H", 0.3333, 0.5, 0.2439], ["H", 0.5, 0.8333, 0.2439], ["H", 0.6667, 0.6667, 0.2439], ["H", 0.6667, 0.1667, 0.2439], ["H", 0.8333, 0.5, 0.2439], ["H", 0.0, 0.8333, 0.2439], ["H", 1.0, 0.3333, 0.2439], ["O", 0.9328, 0.5198, 0.8482], ["Ga", 0.1839, 0.9759, 0.8422], ["Ta", 0.8388, 0.3049, 0.6291], ["O", 0.4632, 0.9629, 0.6036], ["Ga", 0.2155, 0.1067, 0.8989], ["O", 0.3332, 0.1498, 0.9623], ["O", 0.9433, 0.8634, 0.7121], ["N", 0.8877, 0.423, 0.7778], ["N", 0.7203, 0.9659, 0.7025], ["O", 0.4092, 0.7411, 0.7035], ["N", 0.0482, 0.1002, 0.9123], ["O", 0.7772, 0.9311, 0.656], ["O", 0.6758, 0.8425, 0.9675], ["Ga", 0.8591, 0.5724, 0.7659], ["Ga", 0.2012, 0.2505, 0.6842], ["N", 0.7648, 0.5569, 0.7319], ["Ga", 0.1212, 0.0072, 0.6272], ["O", 0.9367, 0.2688, 0.917], ["Ta", 0.5004, 0.1463, 0.8636], ["Ta", 0.0474, 0.7709, 0.7201], ["N", 0.3717, 0.1051, 0.835], ["Ta", 0.0055, 0.6606, 0.8734], ["N", 0.0358, 0.7289, 0.7587], ["O", 0.1812, 0.6121, 0.8681], ["N", 0.5118, 0.4985, 0.6052], ["N", 0.8269, 0.3033, 0.7173], ["O", 0.3048, 0.6668, 0.9614], ["Ga", 0.0097, 0.8662, 0.9456], ["O", 0.2389, 0.8809, 0.7167], ["N", 0.0218, 0.1659, 0.6972], ["Ga", 0.9887, 0.2577, 0.7271], ["Ga", 0.3132, 0.7912, 0.8775], ["Ga", 0.4149, 0.9046, 0.7161], ["O", 0.8422, 0.7091, 0.9637], ["O", 0.8068, 0.64, 0.6061], ["Ta", 0.3412, 0.8745, 0.6315], ["N", 0.8278, 0.1562, 0.6081], ["N", 0.8696, 0.133, 0.7543], ["N", 0.0076, 0.2934, 0.8552], ["Ga", 0.1434, 0.8728, 0.7805], ["Ga", 0.4923, 0.0355, 0.7723], ["O", 0.5515, 0.7416, 0.9219], ["Ga", 0.7309, 0.9565, 0.7428], ["N", 0.1405, 0.8105, 0.9621], ["O", 0.033, 0.9487, 0.6617], ["O", 0.154, 0.3201, 0.9622], ["Ga", 0.7923, 0.2476, 0.7593], ["Ta", 0.7972, 0.457, 0.7034], ["Ga", 0.1745, 0.5098, 0.6259], ["N", 0.8009, 0.9982, 0.8776], ["N", 0.9813, 0.9955, 0.606], ["O", 0.7405, 0.2004, 0.6595], ["O", 0.4796, 0.8568, 0.6544], ["Ta", 0.3349, 0.3403, 0.6227], ["N", 0.4951, 0.3684, 0.6526], ["O", 0.1709, 0.8281, 0.8623], ["O", 0.0201, 0.4118, 0.6519], ["Ta", 0.0033, 0.1834, 0.9435], ["Ta", 0.1364, 0.6579, 0.9422], ["O", 0.1867, 0.6869, 0.6439], ["O", 0.2148, 0.1961, 0.6491], ["Ga", 0.319, 0.9942, 0.9472], ["N", 0.446, 0.5414, 0.7473], ["N", 0.6449, 0.1906, 0.7839], ["O", 0.461, 0.9591, 0.8709], ["O", 0.3437, 0.6698, 0.6059], ["Ta", 0.6907, 0.4881, 0.6281], ["O", 0.0065, 0.0139, 0.9639], ["Ga", 0.3318, 0.5644, 0.7221], ["Ta", 0.923, 0.939, 0.888], ["Ta", 0.8597, 0.1925, 0.8825], ["Ga", 0.5091, 0.6655, 0.6164], ["O", 0.0042, 0.4724, 0.6053], ["O", 0.3002, 0.7619, 0.9151], ["O", 0.3132, 0.1779, 0.6982], ["O", 0.2397, 0.2077, 0.766], ["O", 0.5171, 0.0691, 0.6963], ["O", 0.8499, 0.8212, 0.9212], ["Ta", 0.9194, 0.975, 0.6855], ["Ta", 0.5872, 0.8117, 0.6782], ["O", 0.7025, 0.205, 0.8786], ["Ta", 0.4494, 0.192, 0.6764], ["O", 0.8464, 0.1399, 0.9646], ["O", 0.1916, 0.3634, 0.6032], ["O", 0.3184, 0.4857, 0.6443], ["O", 0.6349, 0.3092, 0.8407], ["Ga", 0.6343, 0.6302, 0.7365], ["N", 0.6989, 0.343, 0.6087], ["N", 0.1029, 0.0521, 0.8649], ["O", 0.5792, 0.6752, 0.6505], ["O", 0.5948, 0.657, 0.698], ["O", 0.6067, 0.3309, 0.6955], ["O", 0.1791, 0.9521, 0.9201], ["O", 0.358, 0.0271, 0.6518], ["O", 0.1039, 0.9537, 0.8087], ["Ga", 0.0807, 0.4767, 0.8408], ["O", 0.9086, 0.7593, 0.8725], ["O", 0.0152, 0.5064, 0.9632], ["O", 0.6559, 0.8326, 0.6028], ["N", 0.4722, 0.9726, 0.9569], ["O", 0.7513, 0.5472, 0.7962], ["O", 0.403, 0.1829, 0.8912], ["O", 0.5259, 0.9374, 0.7468], ["Ga", 0.8188, 0.9832, 0.6191], ["O", 0.1858, 0.8838, 0.6097], ["Ta", 0.3127, 0.1694, 0.798], ["Ga", 0.455, 0.8158, 0.9391], ["Ga", 0.0731, 0.4669, 0.7761], ["Ta", 0.6732, 0.7137, 0.9444], ["O", 0.7222, 0.7987, 0.7526], ["Ga", 0.2945, 0.3829, 0.7582], ["Ta", 0.6794, 0.3577, 0.8046], ["O", 0.0146, 0.6246, 0.9113], ["O", 0.4943, 0.3186, 0.795], ["O", 0.5537, 0.5455, 0.9624], ["O", 0.3151, 0.4345, 0.6948], ["O", 0.2224, 0.2479, 0.8194], ["O", 0.1621, 0.5176, 0.808], ["Ga", 0.0154, 0.5781, 0.6613], ["Ga", 0.1022, 0.2017, 0.8462], ["N", 0.0049, 0.6126, 0.6986], ["Ga", 0.716, 0.1396, 0.6948], ["Ga", 0.4719, 0.5092, 0.6719], ["N", 0.3227, 0.0124, 0.7783], ["N", 0.1509, 0.4262, 0.7443], ["O", 0.3106, 0.1809, 0.603], ["N", 0.8134, 0.5018, 0.6584]]}, "definitions": "The barrier for holes is the channel's valence edge less the insulator's, and that for electrons is the insulator's conduction edge less the channel's. By our own rule, the glass's valence edge passes over one filled level for every 20 anions, which in oxides usually puts it 0.2 to 0.7 eV under the highest, and with nitrogen can put it further. Its conduction edge passes over up to as many empty levels that are spread over fewer than ten atoms.", "run_times": ["r²SCAN and HSE06 on the channel's crystal (4 atoms): 11 s on 16 vCPUs (Intel Xeon).", "melt, quench and vibrations of the glass with PET-MAD, 6 runs (114 atoms): 1,334 to 2,526 s each on 4 vCPUs (AMD EPYC, Intel Xeon).", "r²SCAN relaxation of the glass in the DFT code, 6 runs (114 atoms): 153 to 945 s each on 16 vCPUs (Intel Xeon).", "levels of the glass in the DFT code, once with HSE06 and twice with dielectric-dependent PBE0, 6 runs (114 atoms): 460 to 992 s each on 16 vCPUs (Intel Xeon).", "melt and quench of the insulator on the channel with PET-MAD, 10 runs (295 atoms): 1,318 to 2,660 s each on 16 vCPUs (AMD EPYC).", "r²SCAN relaxation of the stack in the DFT code, 10 runs (385 atoms): 457 to 805 s each on 16 vCPUs (Intel Xeon)."]}